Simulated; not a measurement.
{"formula": "Tl2LaNpSe4", "space_group": "P2/m", "property": "refractive index and optical absorption", "method": {"name": "r²SCAN+rVV10 by independent particles, moved to HSE06's gap, without excitons, local fields, phonons or spin–orbit coupling", "program": "dft", "known_error": "We have no test on magnets, and in our tests on 54 other crystals with direct gaps over 1.2 eV, it missed the refractive index measured below the gap by 3% on average."}, "notes": ["Spin–orbit coupling, which is left out, splits a partly filled f shell, and may change the gap and this spectrum markedly.", "The onsets share the error of HSE06's gap. We have no test on such magnets, and in our tests on four magnetic dioxides of actinides HSE06 missed the measured gap by 0.3 eV on average.", "The remaining notes are on the crystal's structure and ground state.", "A partly filled 5f shell has several states in r²SCAN, and a calculation can end in one that is up to 0.1 eV per atom above the lowest, with another gap and another ranking of the magnetic orders.", "The ground state's moments on neptunium are the spins alone, without the orbital moments that spin–orbit coupling brings. The real moments on neptunium, and their order, may be quite different, or they may vanish.", "r²SCAN puts the filled 5f levels of neptunium too high and the empty ones too low, so the real gap may be much wider than r²SCAN's.", "With spin–orbit coupling a gap in r²SCAN+rVV10 is usually too narrow, so it needn't be nearer the real one than the gap without.", "r²SCAN+rVV10 can choose the wrong magnetic order, or give one to a crystal that really has none."], "caution": "Some of these results are doubtful; see the notes after them.", "structure": {"cell": {"a": 7.498, "b": 4.327, "c": 8.013, "beta": 108.16}, "sites": [["Tl", "1a", 0, 0, 0], ["Tl", "1e", 0.5, 0.5, 0], ["La", "1f", 0, 0.5, 0.5], ["Np", "1g", 0.5, 0, 0.5], ["Se", "2m", 0.2435, 0, 0.7138], ["Se", "2n", 0.2684, 0.5, 0.2889]], "relaxed_in": "r²SCAN+rVV10", "starting_structure": "a calculated one from the Alexandria database"}, "values": {"refractive_index_at_long_wavelengths": 2.7, "electronic_permittivity": 7.27, "refractive_index_at_589_nm": 3.07, "refractive_index_at_589_nm_by_polarisation": {"perpendicular to the ab plane": 2.84, "along a": 3.03, "along b": 3.39}, "birefringence_at_long_wavelengths": 0.121, "birefringence_at_589_nm": 0.559, "abbe_number": null, "onset_of_direct_absorption_at_1_per_μm_eV": 2.01, "onset_above_band_gap_eV": 0.04, "onset_of_direct_absorption_at_10_per_μm_eV": 2.61, "direct_absorption_at_589_nm_per_μm": 7.1, "efficiency_of_an_ideal_solar_cell_0.5_μm_thick_by_direct_absorption_percent": 21.3}, "ground_state": {"method": "r²SCAN+rVV10", "program": "dft", "energy_above_hull_meV_per_atom": 1, "magnetic_order": "antiferromagnetic"}, "notes_on_the_results": {"notes": ["Every transition is moved up by 0.79 eV, which makes the least direct gap 2.01 eV, as in HSE06. The band gap in HSE06 is 1.97 eV, and without phonons nothing is absorbed between the two.", "The transition across r²SCAN+rVV10's least direct gap is weak: its Kane energy 2|p|²/m is 0.95 eV, as a mean over polarisations. The first transition at that point whose mean Kane energy is 1 eV or more lies 2.30 eV higher.", "Some polarisation reaches 1 per μm at 2.01 eV, and at 2.57 eV all of them do, a spread of 0.56 eV. The first polarisation lies along b and the last perpendicular to the ab plane, 90° apart.", "Up to 9 eV, the mean ε₂, smoothed by 0.1 eV, has peaks of 1.4 at 2.1 eV, 3.3 at 2.8 eV and 14 at 5.1 eV.", "Light of 589 nm lies above the direct gap, so the index there is the real part of a complex one, which we haven't tested and which can change fast with the wavelength. The mean index rises by 0.3035 from 656 to 486 nm, for an Abbe number of 6.8, which doesn't count, since the crystal absorbs at or near those wavelengths.", "Sunlight (AM1.5G) offers 15.3 mA/cm² above the band gap of 1.97 eV, of which a film 500 nm thick on a mirror, with no reflection at its front, absorbs 13.9. With only the radiative loss of a perfect absorber with that gap, a film's efficiency would be 21.3%.", "In a magnet one shift for all transitions is crude, and those within an ion's own shell, which colour many such crystals, are missing. With Tl and Np, spin–orbit coupling could lower the edge by anything from almost nothing to about 1.2 eV, and no value from this spectrum is corrected for that. If p, d or f levels of Tl and Np form a band edge, spin–orbit coupling mixes them, which can brighten a weak or forbidden transition, though not one that parity forbids, and can shrink the spread between polarisations. r²SCAN+rVV10 misplaces the f levels of La and Np, so the transitions from or to them are unreliable."]}, "run_times": {"this_property": ["HSE06 single point with band energies, with its SCF unconverged (16 atoms, 18 k-points, bands at 6 k-points, spin-polarised): 4.0 min on 16 vCPUs (Intel Xeon).", "HSE06 single point with band energies, 2 runs (16 atoms, 18 k-points, bands at 6 k-points, spin-polarised): 19 to 20 min each on 16 vCPUs (Intel Xeon).", "PBEsol+U single point, 2 runs (16 atoms, 6 k-points, spin-polarised): 21 to 60 s each on 4 vCPUs (Intel Xeon).", "PBEsol+U search for the lowest filling of the orbitals (16 atoms, 6 k-points, spin-polarised, light settings): 3.8 min on 4 vCPUs (Intel Xeon).", "r²SCAN+rVV10 single point with independent-particle optics, 2 runs (16 atoms, 80 k-points, spin-polarised): 4.3 min (1 k-point for the optics, 74 empty bands) and 95 min (134 empty bands, k·p interpolation between the k-points) on 16 vCPUs (Intel Xeon).", "Together these used 38 vCPU-hours."]}}